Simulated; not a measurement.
{"material": "bilayer BiTeI", "family": "bilayers of layered halides, oxides and other crystals", "design": {"layer": "BiTeI"}, "joint": "bilayer BiTeI", "method": "Two layers in vacuum, at 0 K, with their atoms and lattice relaxed in r²SCAN+rVV10 (PAW, 500 eV, and 700 eV for the lattice). They are also pressed up to 1.2 Å closer and relaxed again, and the lower minimum is kept. Stiffnesses are those between the layers' centres of mass, with each plane of atoms free to move as a whole, and that for shear is the mean of two directions. The parted layers keep the joint's lattice. Where a crystal has two unlike gaps that alternate, only one is calculated. Band gaps are found on a k-mesh, where any spin–orbit shift is r²SCAN's, and any shift to HSE06 is interpolated from a mesh that may be coarser. Energies and forces have no spin–orbit coupling or dipole correction. No other stacking, magnetic order or charge-density wave is sought.", "check_against_measurements": {"summary": "The gap was compared with those of 43 bulk crystals (Crystallography Open Database), 36 of them with halogens outermost. On the 40 that gave a value it was 0.02 Å too wide on average, and 0.11 Å off in a change between two of them, against 1.0 Å for predicting none. Only three had gaps under 2 Å, which came out about 0.16 Å too narrow, and without them the error is 0.09 Å against 0.46. All but one had at most 8 atoms in a layer's cell, as only half of the list does. The comparison leaves out hydroxides, which are unchecked, and five layers with pnictogens outermost that had been compared earlier, one of which was 1.1 Å wider than its bulk crystal. The stiffnesses were compared with 13 crystals' each, nearly all from a bulk crystal's elastic constants or vibrations, which needn't be a bilayer's. A change in the shear stiffness was off by a factor of 2.3, against 2.7 for predicting none, and one in the normal stiffness by a factor of 2.6, which is no better than predicting none. Without that same pnictogen the factors are 1.5 and 1.9. The work of separation is unchecked.", "properties": {"gap between the layers": {"bar": "met", "least_change_taken_as_resolved": "0.35 Å"}}, "failed": {"normal stiffness": "an error in a change of 0.96 in the logarithm, against a bar of 0.25 and 0.88 for predicting no change"}}, "start": "The layers began as they lie in a library's structure of the crystal, in space group 156, which a learned potential had relaxed. Their gap began at 3.56 Å. Once relaxed, they were pressed 1.2 Å closer and relaxed again, which led to the same energy, within 0.002 J/m².", "spins": "The calculation has no spin polarisation.", "k_mesh": [14, 14], "values": {"normal_stiffness_GPa_per_nm": 34.3, "breathing_mode_per_cm": 20.3, "breathing_mode_share_of_rigid_motion": 1.0, "shear_stiffness_GPa_per_nm": 10.7, "shear_modes_per_cm": [11.3, 11.3], "gap_between_outermost_nuclei_angstrom": 3.269, "nearest_atoms": "I–Te", "nearest_distance_angstrom": 4.12, "work_of_separation_J_per_m2": 0.226, "rigid_pull_angstrom_and_J_per_m2": [[-0.356, 0.0311], [-0.176, 0.0065], [0.004, 0.0], [0.184, 0.0052], [0.364, 0.0175], [0.544, 0.0337], [0.724, 0.0514], [0.904, 0.0692], [1.084, 0.0863]], "one_layer_as_it_lies_in_the_joint": {"method": "HSE06 plus r²SCAN's spin–orbit shift", "band_gap_eV": 1.13}, "bilayer": {"method": "HSE06 plus r²SCAN's spin–orbit shift", "band_gap_eV": 0.58}}, "structure_before_relaxing": {"lattice_angstrom": [[4.4519, 0.0, 0.0], [-2.226, 3.8555, 0.0], [0.0, 0.0, 25.92]], "symbols": ["Bi", "Te", "I", "Bi", "Te", "I"], "positions_angstrom": [[0.0, 0.0, 9.116], [2.226, 1.285, 7.442], [0.0, 2.57, 11.18], [0.0, 0.0, 16.414], [2.226, 1.285, 14.74], [0.0, 2.57, 18.478]], "layer": [0, 0, 0, 1, 1, 1]}, "structure": {"lattice_angstrom": [[4.3558, 0.0, 0.0], [-2.1779, 3.7722, 0.0], [0.0, 0.0, 25.92]], "symbols": ["Bi", "Te", "I", "Bi", "Te", "I"], "positions_angstrom": [[0.0, 0.0, 9.243], [2.178, 1.257, 7.538], [0.0, 2.515, 11.323], [0.0, 0.0, 16.302], [2.178, 1.257, 14.593], [0.0, 2.515, 18.378]], "layer": [0, 0, 0, 1, 1, 1]}, "run_times": ["r²SCAN+rVV10 relaxation of the lattice in the DFT code, 2 runs (6 atoms): 144 to 208 s each on 4 vCPUs (AMD EPYC).", "r²SCAN+rVV10 relaxation, 3 runs (3 to 6 atoms): 14 to 40 s each on 4 vCPUs (AMD EPYC).", "r²SCAN+rVV10 single points, 6 runs (6 atoms): 58 to 428 s each on 4 vCPUs (AMD EPYC).", "r²SCAN+rVV10 band edges, 4 runs (3 to 6 atoms): 5 to 6 s each on 16 vCPUs (AMD EPYC).", "r²SCAN spin–orbit band edges, 2 runs (3 to 6 atoms): 10 to 30 s each on 16 vCPUs (AMD EPYC).", "HSE06 band edges, 2 runs (3 to 6 atoms): 23 to 41 s each on 16 vCPUs (AMD EPYC)."]}